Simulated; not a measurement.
{"formula": "Ca4Bi2Te", "space_group": "I-42d", "property": "band gap under pressure", "method": {"name": "r²SCAN+rVV10, from cells of slightly less and more volume with the shape and atoms relaxed, at 0 K", "program": "dft", "known_error": "In our tests of r²SCAN on nine mostly stiff crystals without moments, the gap's dE/d ln V was on average 1.0 eV from the measured one and its dE/dP 7 meV per GPa, though a soft crystal's error per GPa can be many times that."}, "notes": ["The slopes leave out spin–orbit coupling, which can change them.", "The remaining notes are on the crystal's structure and ground state.", "Without spin–orbit coupling, the gap in r²SCAN+rVV10 of a compound of Pb, Bi or Po can be far wider than the real one, as it is in PbTe and Bi₂Te₃.", "With spin–orbit coupling a gap in r²SCAN+rVV10 is usually too narrow, so it needn't be nearer the real one than the gap without."], "caution": "Some of these results are doubtful; see the notes after them.", "structure": {"cell": {"a": 9.551, "c": 9.551}, "sites": [["Ca", "16e", 0.0746, 0.1758, 0.3061], ["Bi", "8d", 0.369, 0.25, 0.125], ["Te", "4a", 0, 0, 0]], "relaxed_in": "r²SCAN+rVV10", "starting_structure": "a guess, made by putting other elements into another crystal's structure, and relaxing or resizing it with learned potentials"}, "values": {"gap_slope_with_pressure_meV_per_GPa": -31.1, "gap_slope_with_log_volume_eV": 1.23, "least_direct_gap_slope_with_log_volume_eV": null, "hydrostatic_bulk_modulus_GPa": 39.4}, "ground_state": {"method": "r²SCAN+rVV10", "program": "dft", "energy_above_hull_meV_per_atom": 0, "band_gap_eV": 1.45, "band_gap_with_spin_orbit_eV": 0.98, "magnetic_order": "none"}, "notes_on_the_results": {"notes": ["With 2% less and more volume (steps of 0.02 in ln V), and the shape and atoms relaxed, the pressure changes by +0.82 and −0.75 GPa, which is a bulk modulus of 39.4 GPa. Each 1% of volume changes a by 0.32% and c by 0.36%.", "The r²SCAN+rVV10 gap changes by −26 meV when squeezed and by +24 meV when stretched, so dE/d ln V is 1.23 eV and dE/dP is −31.1 meV per GPa.", "The least direct gap changes by −33 meV when squeezed and by −4 meV when stretched. Those make no single slope. The squeezed side alone gives a dE/d ln V of 1.67 eV and the stretched side −0.21, and neither counts as a result."]}, "run_times": {"this_property": ["r²SCAN+rVV10 relaxation in a fixed cell, 5 runs (14 atoms, 5×5×5 k-mesh): from 16 s (1 step) to 29 s (3 steps) on 16 vCPUs (AMD EPYC), summing to 1.8 min.", "r²SCAN+rVV10 single point with band energies, 3 runs (14 atoms, 3×3×3 k-mesh, bands at 30 k-points): 12 to 31 s each on 16 vCPUs, summing to 56 s.", "Together these used 44 vCPU-minutes."]}}